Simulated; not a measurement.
{"series": "RuCl* → Ru* + Cl*, on the clean faces of conductors", "what_changes": "the face", "about": "These values are gathered from the members' own records, and the series may have further members that aren't given here. A pair of members is compared in the methods that have both. The methods disagree on it if two put it in opposite orders, each by more than any stated margin, and it's otherwise too close to tell if one is within that margin. Signs are counted likewise. A percentage is null where the mean size is within the margin. Agreement between methods doesn't show that they're right.", "quantities": [{"quantity": "the reaction's energy, in eV", "methods_and_checks": ["Plane-wave PAW DFT. rev-vdW-DF2 made the structures and vibrations, from starts that learned potentials proposed, and r²SCAN+rVV10, optB88-vdW and RPBE are single points on those structures. optB88-vdW is close kin to rev-vdW-DF2, so their agreement shows little, and RPBE has no dispersion, so it binds large fragments too weakly. A star marks what is adsorbed. Each fragment is alone in its cell on a clean face, where a film that grows is crowded and rough. Energies are electronic, with no zero-point energy unless they say so. Against 9 binding energies of H, O and small molecules on Ru, Rh and Ir, derived from measurements, the mean absolute error was 0.33 eV (29% of the mean size) in rev-vdW-DF2, 0.49 (43%) in r²SCAN+rVV10, 0.33 (29%) in optB88-vdW and 0.29 (25%) in RPBE. In rev-vdW-DF2, all of them were too strong. RPBE's error is mostly that of NH₃ and two alkanes, which it binds too weakly or not at all. In rev-vdW-DF2, 7 differences between them of over 0.2 eV (0.61 on average) were 25% off, and 100% had the right sign. So rev-vdW-DF2 missed our pass mark (0.2 eV and 25%, with differences under 50% off and 85% right in sign). Trends between faces are barely tested. No measured case had a halogen, a precursor or a large ligand, or was on Mo or a compound. In all 26 whole reactions that were checked against tabulated enthalpies (of metal halides, carbonyls and RuO₄), all four methods put the way from the gaseous precursor to the film too far uphill, by a mean 1.6 to 1.9 eV a molecule (47% to 57% of the mean size). Their spread doesn't show this error, and how it's shared among the steps is unknown."], "members": [{"member": "CsCl-type RuSi(110)", "rev-vdW-DF2": 0.81, "r²SCAN+rVV10": 0.69, "optB88-vdW": 0.83, "RPBE": 0.95}, {"member": "Ru(0001)", "rev-vdW-DF2": -0.14, "r²SCAN+rVV10": -0.18, "optB88-vdW": -0.07, "RPBE": 0.21}, {"member": "RuAl(100)", "rev-vdW-DF2": 0.06, "r²SCAN+rVV10": 0.13, "optB88-vdW": 0.0, "RPBE": 0.06}, {"member": "RuAl(110)", "rev-vdW-DF2": 0.26, "r²SCAN+rVV10": 0.22, "optB88-vdW": 0.29, "RPBE": 0.52}], "agreement": {"margin": 0.05, "all methods but RPBE": {"on_each_member's_sign": {"agree": 3, "disagree": 0, "too_close_to_tell": 1}, "on_each_pair's_order": {"agree": 6, "disagree": 0}}, "all methods": {"on_each_member's_sign": {"agree": 2, "disagree": 1, "too_close_to_tell": 1}, "on_each_pair's_order": {"agree": 5, "disagree": 1}}, "r²SCAN+rVV10 against rev-vdW-DF2": {"on_each_member's_sign": {"agree": 4, "disagree": 0}, "on_each_pair's_order": {"agree": 6, "disagree": 0}, "mean_difference": -0.0325, "mean_absolute_difference_as_percent_of_the_mean_size": 21.3, "mean_absolute_difference_in_changes_between_members_as_percent_of_their_mean_size": 18.7}, "optB88-vdW against rev-vdW-DF2": {"on_each_member's_sign": {"agree": 3, "disagree": 0, "too_close_to_tell": 1}, "on_each_pair's_order": {"agree": 6, "disagree": 0}, "mean_difference": 0.015, "mean_absolute_difference_as_percent_of_the_mean_size": 14.2, "mean_absolute_difference_in_changes_between_members_as_percent_of_their_mean_size": 13.1}, "RPBE against rev-vdW-DF2": {"on_each_member's_sign": {"agree": 3, "disagree": 1}, "on_each_pair's_order": {"agree": 5, "disagree": 1}, "mean_difference": 0.187, "mean_absolute_difference_as_percent_of_the_mean_size": 59.1, "mean_absolute_difference_in_changes_between_members_as_percent_of_their_mean_size": 38.4}}}, {"quantity": "the barrier, as the rise from the reactants to the highest of them, the top and the products, in eV", "methods_and_checks": ["Plane-wave PAW DFT. rev-vdW-DF2 made the structures and vibrations, from starts that learned potentials proposed, and r²SCAN+rVV10, optB88-vdW and RPBE are single points on those structures. optB88-vdW is close kin to rev-vdW-DF2, so their agreement shows little, and RPBE has no dispersion, so it binds large fragments too weakly. A star marks what is adsorbed. Each fragment is alone in its cell on a clean face, where a film that grows is crowded and rough. Energies are electronic, with no zero-point energy unless they say so. Against 15 barriers of small molecules on Ru, Rh, Ir and NiAl, derived from measurements (three are those of functionals that match molecular beams, one of them RPBE), the mean absolute error was 0.41 eV (46% of the mean size) in rev-vdW-DF2, 0.50 (55%) in r²SCAN+rVV10, 0.35 (39%) in optB88-vdW and 0.16 (18%) in RPBE. On average rev-vdW-DF2 put the 7 from the gas 0.56 eV (77%) too low, the 5 splittings on the surface 0.29 eV (31%) too low and the 3 recombinations 0.28 eV (22%) too high. In rev-vdW-DF2, 29 differences between them of over 0.2 eV (0.87 on average) were 58% off, and 86% had the right sign. So rev-vdW-DF2 missed our pass mark (0.2 eV and 25%, with differences under 50% off and 85% right in sign). RPBE met it. Trends between faces are barely tested. No measured case had a halogen, a precursor or a large ligand, or was on Mo or a silicide. In all 26 whole reactions that were checked against tabulated enthalpies (of metal halides, carbonyls and RuO₄), all four methods put the way from the gaseous precursor to the film too far uphill, by a mean 1.6 to 1.9 eV a molecule (47% to 57% of the mean size). Their spread doesn't show this error, and how it's shared among the steps is unknown."], "members": [{"member": "CsCl-type RuSi(110)", "rev-vdW-DF2": 0.86, "r²SCAN+rVV10": 0.73, "optB88-vdW": 0.86, "RPBE": 0.96}, {"member": "Ru(0001)", "rev-vdW-DF2": 0.43, "r²SCAN+rVV10": 0.39, "optB88-vdW": 0.47, "RPBE": 0.77}, {"member": "RuAl(100)", "rev-vdW-DF2": 0.56, "r²SCAN+rVV10": 0.62, "optB88-vdW": 0.53, "RPBE": 0.64}, {"member": "RuAl(110)", "rev-vdW-DF2": 0.54, "r²SCAN+rVV10": 0.55, "optB88-vdW": 0.55, "RPBE": 0.76}], "agreement": {"margin": 0.05, "all methods but RPBE": {"on_each_member's_sign": {"agree": 4, "disagree": 0}, "on_each_pair's_order": {"agree": 5, "disagree": 0, "too_close_to_tell": 1}}, "all methods": {"on_each_member's_sign": {"agree": 4, "disagree": 0}, "on_each_pair's_order": {"agree": 3, "disagree": 2, "too_close_to_tell": 1}}, "r²SCAN+rVV10 against rev-vdW-DF2": {"on_each_member's_sign": {"agree": 4, "disagree": 0}, "on_each_pair's_order": {"agree": 5, "disagree": 0, "too_close_to_tell": 1}, "mean_difference": -0.025, "mean_absolute_difference_as_percent_of_the_mean_size": 10.0, "mean_absolute_difference_in_changes_between_members_as_percent_of_their_mean_size": 47.3}, "optB88-vdW against rev-vdW-DF2": {"on_each_member's_sign": {"agree": 4, "disagree": 0}, "on_each_pair's_order": {"agree": 5, "disagree": 0, "too_close_to_tell": 1}, "mean_difference": 0.005, "mean_absolute_difference_as_percent_of_the_mean_size": 3.3, "mean_absolute_difference_in_changes_between_members_as_percent_of_their_mean_size": 16.8}, "RPBE against rev-vdW-DF2": {"on_each_member's_sign": {"agree": 4, "disagree": 0}, "on_each_pair's_order": {"agree": 3, "disagree": 1, "too_close_to_tell": 2}, "mean_difference": 0.185, "mean_absolute_difference_as_percent_of_the_mean_size": 31.0, "mean_absolute_difference_in_changes_between_members_as_percent_of_their_mean_size": 68.7}}}]}